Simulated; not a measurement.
{"formula": "V5Rh4Pt", "space_group": "P4/mmm", "property": "altermagnetism and spin splitting", "method": {"name": "r²SCAN", "program": "dft", "known_error": "Its classing of a given order agreed with a second analysis for all 137 antiferromagnets in our tests, so it is as sure as the calculated order and structure."}, "notes": ["The values leave out spin–orbit coupling.", "The remaining notes are on the crystal's structure and ground state.", "r²SCAN can give a metal moments that are too large, or that the real one lacks, and can choose the wrong order."], "structure": {"cell": {"a": 2.717, "c": 18.392}, "sites": [["V", "1a", 0, 0, 0], ["V", "2g", 0, 0, 0.1973], ["V", "2g", 0, 0, 0.3946], ["Rh", "2h", 0.5, 0.5, 0.0984], ["Rh", "2h", 0.5, 0.5, 0.2951], ["Pt", "1d", 0.5, 0.5, 0.5]], "relaxed_in": "r²SCAN", "starting_structure": "a calculated one from the Alexandria database"}, "values": {"is_altermagnet": false, "largest_spin_moment_within_a_sphere_μB": 0.8}, "ground_state": {"method": "r²SCAN", "program": "dft", "energy_above_hull_meV_per_atom": 43, "magnetic_order": "antiferromagnetic"}, "notes_on_the_results": {"notes": ["In the calculated order, spins are opposed in all of the V3–V3 pairs at 2.72 Å and in none at 3.84 Å. An element's sites are numbered as they come in the structure. The real crystal's pattern can be another.", "It isn't an altermagnet, since a translation takes one spin's atoms to the other's, which makes the two spins' bands the same at every k-point. None of the orders that were searched is one."]}}